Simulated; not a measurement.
{"formula": "Au3Ge2Sb2", "space_group": "P-1", "property": "optical response and colour of a metal", "method": {"name": "r²SCAN", "program": "dft", "known_error": "In our tests on 21 metals, its reflectance near 633 nm missed the measured one by 4 percentage points in the median, but by 19 to 28 in copper, TiN and AuAl₂, and in an earlier test by 38 in VN."}, "notes": ["The spectrum is that of independent particles, without local fields or spin–orbit coupling. The free electrons' damping isn't calculated, but taken as 0.1 eV. The transitions between bands are smeared by 0.1 eV, and their lifetimes, which would smooth peaks and dips, are left out.", "A reflectance is a flat surface's at normal incidence, and the colour is that of its mirror reflection in daylight. They and ε are means over polarisations. The film is free-standing and has that mean ε, and the sunlight is AM1.5G. The sphere is far smaller than the wavelength, and a value for a range is a mean over photon energy.", "r²SCAN puts the filled d bands of Au too high, so any transitions from them begin too low, in a true metal by some tenths of an eV.", "The lowest plasmon is taken as the first energy at which ε₁ rises through zero with an ε₂ under 2, or under 5 if that zero is sharp. The strongest peak of energy loss can lie far higher. Over 8 eV ε₁ often grazes zero, so the plasmon can be many eV wide, and another zero could have counted. Its energy hasn't been tested against measurement.", "The remaining notes are on the crystal's structure and ground state.", "The crystal's structure is within 0.1 Å of space group C2/m."], "structure": {"cell": {"a": 4.062, "b": 6.514, "c": 6.38, "alpha": 79.2, "beta": 71.83, "gamma": 72.04}, "sites": [["Au", "1a", 0, 0, 0], ["Au", "2i", 0.1328, 0.4678, 0.2682], ["Ge", "2i", 0.4136, 0.284, 0.8864], ["Sb", "2i", 0.285, 0.8304, 0.5986]], "relaxed_in": "r²SCAN", "starting_structure": "a calculated one from the Alexandria database"}, "values": {"unscreened_plasma_energy_of_free_electrons_eV": 7.41, "least_unscreened_plasma_energy_over_polarisations_eV": 5.94, "polarisation_of_plasmon_and_onset": "in the direction in which the crystal conducts best", "lowest_plasmon_eV": 15.02, "interband_onset_eV": null, "reflectance_percent": {"450 nm": 82, "550 nm": 81, "633 nm": 83, "650 nm": 84}, "permittivity_at_633_nm": {"ε1": -31, "ε2": 21}, "interband_ε2": {"0.5 eV": 146, "0.75 eV": 113, "1 eV": 78, "1.25 eV": 57, "1.5 eV": 37, "2 eV": 20, "3 eV": 7.7, "5 eV": 3.4}, "plasmonic_quality_−ε1/ε2_at_633_nm": 1.5, "colour_CIELAB": {"L*": 92, "a*": 0, "b*": 0, "C*": 1}, "sunlight_absorbed_by_an_opaque_piece_percent": 16, "daylight_through_a_10_nm_film_percent": 15, "width_of_hyperbolic_range_eV": 0.0, "absorption_of_a_small_sphere_in_water_um2_per_um3": {"400 to 700 nm": 6.9, "700 to 1350 nm": 1.4}, "mean_interband_ε2_from_800_to_2500_nm": 82}, "ground_state": {"method": "r²SCAN", "program": "dft", "energy_above_hull_meV_per_atom": 123, "magnetic_order": "none"}, "notes_on_the_results": {"notes": ["The free electrons' plasma energy is 7.41 eV (8.1 at 26° from a, 8.0 at 50° from b and 5.9 at 26° from c). The plasmon is given for light polarised in the direction in which the crystal conducts best. With the transitions between bands, the lowest plasmon lies at 15.02 eV, where that polarisation's ε₁ rises through zero and ε₂, with the free electrons' part, is 1.1.", "For light polarised in the direction in which the crystal conducts best, the ε₂ of the transitions between bands is already over 1 at 0.3 eV, the lowest energy that is looked at, so no onset is given. A clear window, in which it stays under 1 just above the plasmon, is looked for only where the plasmon lies under 5 eV.", "At 633 nm, depending on the polarisation, the reflectance runs from 81 to 86%, a contrast of 6 points by the unrounded values.", "The absorption of a small sphere of it in water has no strong, clear peak between 0.5 and 5 eV, but rises to 154 μm² per μm³ by 5 eV. The sphere's plasmon needs ε₁ near −3.5 and a small ε₂."]}, "run_times": {"this_property": ["r²SCAN single point with independent-particle optics (7 atoms, 432 k-points, 104 bands, k·p interpolation between the k-points): 1.7 min on 16 vCPUs (Intel Xeon)."]}}